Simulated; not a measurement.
{"formula": "Ba2ZnSi2S7", "space_group": "C2/c", "property": "lattice thermal conductivity", "of": {"temperature_K": 600}, "method": {"name": "the phonons' Boltzmann equation with three-phonon, four-phonon and isotope scattering, and wave-like tunnelling between branches, on forces from r²SCAN+rVV10", "program": "The DFT code, phono3py 4.13 and FourPhonon 1.3, with our own scripts for the force constants", "known_error": "In our test of r²SCAN near 300 K on 7 crystals with such strongly damped phonons, it was typically a factor of 1.4 from the measured value, and mostly too low."}, "notes": ["The crystal is taken as perfectly ordered, and any mixing of its elements on one kind of site, as in a solid solution, would usually lower the conductivity, and greatly if their masses differ widely.", "The conductivity is a mean over directions, for the perfect lattice as it is at 0 K, whether or not that survives to this temperature.", "The force constants were fitted to the forces in 70 randomly displaced supercells, with Born charges found by perturbation theory with r²SCAN.", "The strongest bonds set the cubic forces' share, which says little of a loosely held atom.", "The carriers' medians are weighted by the heat that each mode carries, and that of the free path needn't be the product of the other two. These medians follow whichever modes still carry the heat, so more scattering can raise them.", "Branches are counted from the lowest at each wavevector.", "The phonons' mesh has 250 wavevectors, and a listed mode's share of the heat is that of all its equivalent wavevectors together. The modes nearest Γ also stand for the longer waves that the mesh misses, so their shares, and those of the lowest frequencies, depend on the mesh.", "Tunnelling between branches is in the conductivity, and is left out of the shares of the heat and of the medians.", "An element's sites are numbered in the order in which the structure lists them.", "Wavevectors q are in the reciprocal axes of the conventional cell.", "The remaining notes are on the crystal's structure and ground state.", "The gap in r²SCAN+rVV10 is typically 20 to 30% too narrow, by our tests."], "caution": "Some of these results are doubtful; see the notes after them.", "values": {"conductivity_W_per_m_K": 1.1, "conductivity_by_axis_W_per_m_K": {"a": 1.1, "b": 1.0, "c": 1.2}, "principal_conductivities_W_per_m_K": [1.0, 1.0, 1.2], "isotopically_pure_conductivity_W_per_m_K": 1.1, "conductivity_in_100_nm_grains_W_per_m_K": 0.83, "conductivity_by_axis_within_one_100_nm_grain_W_per_m_K": {"a": 0.86, "b": 0.72, "c": 0.93}, "frequency_below_which_heat_is_carried_in_100_nm_grains_cm-1": {"50%": 37, "90%": 123}, "percent_of_heat_by_the_lowest_three_branches_in_100_nm_grains": 75, "lattice_thermal_diffusivity_mm2_per_s": 0.68, "isochoric_heat_capacity_MJ_per_m3_K": 1.59, "heat_carriers": {"median_free_path_nm": 29, "median_speed_km_per_s": 2.3, "median_lifetime_ps": 11, "percent_of_heat_capacity_that_carries_half_the_heat": 0.35}, "frequency_below_which_heat_is_carried_cm-1": {"50%": 33, "90%": 94}, "percent_of_heat_by_frequency_cm-1": {"0 to 25": 36, "25 to 50": 46, "50 to 75": 6, "75 to 100": 3, "100 to 125": 2, "125 to 150": 1, "150 to 175": 1, "175 to 200": 1, "200 to 225": 0, "over 225": 5}, "percent_of_heat_by_branch": {"1": 25, "2": 32, "3": 25, "4": 2, "5": 2, "6": 1, "7 to 72": 14}, "modes_that_carry_the_most_heat": [{"branch": 3, "at": "q = (0, 1/5, 0)", "equivalent_wavevectors": 2, "frequency_cm-1": 24, "speed_km_per_s": 4.4, "lifetime_ps": 43, "percent_of_heat": 7.2}, {"branch": 2, "at": "q = (0, 1/5, 1/5)", "equivalent_wavevectors": 4, "frequency_cm-1": 23, "speed_km_per_s": 2.5, "lifetime_ps": 30, "percent_of_heat": 3.7}, {"branch": 2, "at": "q = (1/5, 1/5, 0)", "equivalent_wavevectors": 4, "frequency_cm-1": 23, "speed_km_per_s": 2.5, "lifetime_ps": 24, "percent_of_heat": 2.9}, {"branch": 3, "at": "q = (1/5, 0, −1/5)", "equivalent_wavevectors": 2, "frequency_cm-1": 38, "speed_km_per_s": 4.1, "lifetime_ps": 14, "percent_of_heat": 2.9}, {"branch": 2, "at": "q = (1/5, 0, 0)", "equivalent_wavevectors": 2, "frequency_cm-1": 18, "speed_km_per_s": 2.5, "lifetime_ps": 37, "percent_of_heat": 2.9}, {"branch": 3, "at": "q = (1/5, 0, 0)", "equivalent_wavevectors": 2, "frequency_cm-1": 33, "speed_km_per_s": 4.2, "lifetime_ps": 12, "percent_of_heat": 2.7}, {"branch": 1, "at": "q = (1/5, 1/5, 0)", "equivalent_wavevectors": 4, "frequency_cm-1": 21, "speed_km_per_s": 2.3, "lifetime_ps": 26, "percent_of_heat": 2.6}, {"branch": 3, "at": "q = (0, 0, 1/5)", "equivalent_wavevectors": 2, "frequency_cm-1": 33, "speed_km_per_s": 4.3, "lifetime_ps": 11, "percent_of_heat": 2.6}], "heat_capacity_weighted_anharmonic_linewidth_percent_of_frequency": 5.0, "cubic_forces_at_classical_thermal_displacements_percent_of_harmonic": 25, "four_phonon_percent_of_heat_carrying_phonons_scattering": 11, "tunnelling_percent_of_conductivity": 19}, "structure": {"cell": {"a": 10.141, "b": 12.705, "c": 10.111, "beta": 112.51}, "sites": [["Ba", "8f", 0.2281, 0.0471, 0.4706], ["Zn", "4e", 0, 0.744, 0.25], ["Si", "8f", 0.1163, 0.2892, 0.1341], ["S", "4e", 0, 0.369, 0.25], ["S", "8f", 0.0241, 0.3694, 0.9356], ["S", "8f", 0.107, 0.1264, 0.1351], ["S", "8f", 0.1795, 0.143, 0.751]], "relaxed_in": "r²SCAN+rVV10", "starting_structure": "a guess, made by putting other elements into another crystal's structure, and relaxing or resizing it with learned potentials"}, "ground_state": {"method": "r²SCAN+rVV10", "program": "dft", "energy_above_hull_meV_per_atom": 12, "magnetic_order": "none"}, "notes_on_the_results": {"notes": ["The direction of the lowest principal value lies 1° from the normal to b and c.", "The conductivity would be 11% higher without four-phonon scattering, and unchanged in the relaxation-time approximation.", "Our own correction for the longest sound waves, which phono3py's mesh samples poorly, gives 16% of the conductivity.", "The grains' walls are taken to scatter every phonon. The conductivity in grains includes 0.21 W/(m K) of tunnelling, which was calculated again with the walls' scattering added to the modes' widths. The values by axis within one grain include tunnelling.", "Tunnelling isn't calculated again for the mean values without four-phonon scattering and with one isotope of each element, but is held at 0.21 W/(m K).", "By the fitted force constants, the lowest optical mode at Γ is 53 cm⁻¹, moving the atoms mostly along c, with 81% of its kinetic energy on Ba and 18% on S; and the lowest mode of the waves that double the cell, at q = (0, 0, 1/2), is 37 cm⁻¹, moving the atoms mostly along a, with 54% of its kinetic energy on Ba and 31% on S (11% on S4). Under 40 cm⁻¹ the fit can be off by tens of cm⁻¹, and can hide a weak instability. A mode can be low because its atoms are heavy, so these shares needn't show which atom is held most loosely.", "At 600 K its phonons are strongly damped. Heat then also shifts their frequencies, which is left out, and can change the value by a third or more.", "A separate calculation of its harmonic spectrum, by frozen waves, found no imaginary mode at its own wavevectors."]}, "run_times": {"this_property": ["Drawing of randomly displaced supercells: 3 s on 4 vCPUs (AMD EPYC).", "r²SCAN+rVV10 single point, 74 runs: from 10 s (72 atoms, 4 k-points) to 48 s (120 atoms, 2×2×2 k-mesh) on 16 vCPUs (AMD EPYC), summing to 26 min.", "r²SCAN DFPT permittivity and Born charges with their ground state (24 atoms, 18 k-points, further k-points of its own for the field's response): 34 s on 16 vCPUs (AMD EPYC).", "phono3py and FourPhonon, phonon Boltzmann transport with three-phonon scattering and randomly sampled four-phonon processes, after a fit of force constants to given forces (24 atoms, 250 three-phonon q-points): 8.7 min on 16 vCPUs (AMD EPYC).", "Together these used 9.3 vCPU-hours."]}}